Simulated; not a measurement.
{"formula": "InSbSe", "space_group": "Cm", "property": "Bader charges", "method": {"name": "r²SCAN+rVV10, with Bader's analysis of the density", "program": "our DFT code", "known_error": "In our tests on over 100 crystals, our DFT code's and VASP's mean charges of an element differed by 0.01 e in the median, and by about 0.3 e at most, in perchlorates, where our DFT code's match a calculation with all the electrons."}, "notes": ["Sites are numbered by element in the order of the structure's list, and are given only where an element's atoms differ by 0.05 e or more.", "A Bader charge is not an oxidation state: in a salt it's usually smaller, and in an alloy it also counts how the atoms share the space.", "Our own script averages the atoms' charges, and gives any maximum of the density on a bond between two like atoms of a non-metal or metalloid to those atoms.", "The values leave out spin–orbit coupling.", "The remaining notes are on the crystal's structure and ground state.", "Without spin–orbit coupling, a narrow gap in r²SCAN+rVV10 of a compound of Sb, Te, Hg or Tl can be too wide as well as too narrow."], "structure": {"cell": {"a": 12.872, "b": 4.129, "c": 7.381, "beta": 115.65}, "sites": [["In", "2a", 0, 0, 0], ["In", "2a", 0.2273, 0, 0.6477], ["Sb", "2a", 0.2315, 0, 0.0343], ["Sb", "2a", 0.8854, 0, 0.2563], ["Se", "2a", 0.4497, 0, 0.7414], ["Se", "2a", 0.6363, 0, 0.4209]], "relaxed_in": "r²SCAN+rVV10", "starting_structure": "a calculated one from the Alexandria database"}, "values": {"mean_charges_e": {"In": 0.87, "Sb": -0.04, "Se": -0.83}, "charges_of_unlike_sites_e": {"In1": 0.78, "In2": 0.95, "Sb1": -0.25, "Sb2": 0.17, "Se1": -0.81, "Se2": -0.86}, "mean_basin_volumes_Å3": {"In": 22.0, "Sb": 33.1, "Se": 33.3}}, "ground_state": {"method": "r²SCAN+rVV10", "program": "our DFT code", "energy_above_hull_meV_per_atom": 31, "magnetic_order": "none"}, "run_times": {"this_property": ["Our DFT code, r²SCAN+rVV10 single point with Bader charges (6 atoms, 200 k-points): 29 s on 4 vCPUs (AMD EPYC)."]}}